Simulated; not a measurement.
{"formula": "SrScH5", "space_group": "C2/c", "property": "refractive index and optical absorption", "method": {"name": "r²SCAN by independent particles, moved to HSE06's gap, without excitons, local fields, phonons or spin–orbit coupling", "program": "dft", "known_error": "In our tests on 54 crystals with direct gaps over 1.2 eV, it missed the refractive index measured below the gap by 3% on average, while Abbe numbers were about a quarter too high, and absorption near the edge was often only half the measured."}, "notes": ["The onsets share the error of HSE06's gap. In our tests on 150 semiconductors to which it gave 1 to 4 eV, HSE06 missed the measured gap by 0.3 eV on average, and was up to about 1 eV too narrow in ionic ones.", "The remaining notes are on the crystal's structure and ground state.", "The gap in r²SCAN is typically 20 to 30% too narrow, by our tests."], "structure": {"cell": {"a": 4.099, "b": 14.54, "c": 5.276, "beta": 91.96}, "sites": [["Sr", "4e", 0, 0.1693, 0.25], ["Sc", "4e", 0, 0.4271, 0.25], ["H", "4e", 0, 0.8792, 0.25], ["H", "8f", 0.0049, 0.3189, 0.0145], ["H", "8f", 0.2199, 0.4681, 0.5811]], "relaxed_in": "r²SCAN", "starting_structure": "a calculated one from the Alexandria database"}, "values": {"refractive_index_at_long_wavelengths": 2.04, "electronic_permittivity": 4.15, "refractive_index_at_589_nm": 2.12, "refractive_index_at_589_nm_by_polarisation": {"along a": 2.09, "along b": 2.1, "perpendicular to the ab plane": 2.16}, "birefringence_at_long_wavelengths": 0.057, "birefringence_at_589_nm": 0.069, "abbe_number": 17, "onset_of_direct_absorption_at_1_per_μm_eV": 3.95, "onset_above_band_gap_eV": 1.38, "onset_of_direct_absorption_at_10_per_μm_eV": 4.39, "direct_absorption_at_589_nm_per_μm": 0, "efficiency_of_an_ideal_solar_cell_0.5_μm_thick_by_direct_absorption_percent": 0.5}, "ground_state": {"method": "r²SCAN", "program": "dft", "energy_above_hull_meV_per_atom": 26, "magnetic_order": "none"}, "notes_on_the_results": {"notes": ["Every transition is moved up by 0.78 eV, which makes the least direct gap 3.27 eV, as in HSE06. The band gap in HSE06 is 2.57 eV, and without phonons nothing is absorbed between the two.", "The transition across r²SCAN's least direct gap, at Γ, is forbidden or nearly so: its Kane energy 2|p|²/m is under 0.01 eV. The first transition at that point whose mean Kane energy is 1 eV or more lies 1.42 eV higher.", "Direct absorption that is under 1 per μm, but can still matter in a thick piece, begins at the least direct gap of 3.27 eV.", "Some polarisation reaches 1 per μm at 3.69 eV, and at 4.18 eV all of them do, a spread of 0.49 eV. The first polarisation lies along b and the last at 35° from c, 90° apart. In between, the strongest absorption falls back to 1.3 per μm, at 3.93 eV.", "Up to 10 eV, the mean ε₂, smoothed by 0.1 eV, has peaks of 5.4 at 4.7 eV and 5.6 at 5.9 eV.", "Sunlight (AM1.5G) offers 5.4 mA/cm² above the band gap of 2.57 eV, of which a film 500 nm thick on a mirror, with no reflection at its front, absorbs 0.2 by direct transitions. With only the radiative loss of a perfect absorber with that gap, a film's efficiency would be 0.5%. With so indirect a gap a real film also absorbs with a phonon's help, as silicon does, and could be far more efficient."]}, "run_times": {"this_property": ["HSE06 single point with band energies (14 atoms, 72 k-points, bands at 1 k-point): 15 s on 16 vCPUs (Intel Xeon).", "r²SCAN single point with independent-particle optics (14 atoms, 108 k-points, 83 bands, k·p interpolation between the k-points): 54 s on 4 vCPUs (Intel Xeon).", "r²SCAN single point with independent-particle optics (14 atoms, 108 k-points, 1 k-point for the optics, 40 empty bands): 15 s on 4 vCPUs (Intel Xeon).", "Together these used 8.6 vCPU-minutes."]}}